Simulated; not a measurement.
{"formula": "Ba3Sc2O5F2", "space_group": "I4/mmm", "property": "elastic stiffness", "method": {"name": "r²SCAN, from the stresses under strains of about 1% with the atoms relaxed, at 0 K", "program": "dft", "known_error": "In our tests of r²SCAN on semiconductors and insulators without moments, the bulk modulus was typically 6% from the measured one (167 crystals), and the shear modulus 4%, mostly too high (57)."}, "notes": ["The constants are the independent ones, in Voigt's notation, with x along a and y in the plane of a and b.", "The first three moduli are a polycrystal's, as Hill's means of Reuss's and Voigt's bounds, and they give the sound speeds and the Debye temperature. The hydrostatic bulk modulus is a single crystal's, in the limit of zero pressure. The minimum conductivity is Cahill's estimate of what vibrations alone would carry in the same solid fully disordered, at high temperature, and isn't the crystal's.", "An elastically stable crystal can still have unstable vibrations.", "The remaining notes are on the crystal's structure and ground state.", "The gap in r²SCAN is typically 20 to 30% too narrow, by our tests."], "values": {"bulk_modulus_GPa": 99.5, "shear_modulus_GPa": 46.1, "young_modulus_GPa": 120, "poisson_ratio": 0.3, "elastically_stable": true, "elastic_constants_GPa": {"C11": 181, "C12": 76.0, "C13": 62.3, "C33": 142, "C44": 32.6, "C66": 76.3}, "density_g_per_cm3": 5.39, "hydrostatic_bulk_modulus_GPa": 98.4, "bulk_modulus_bounds_GPa": [98.4, 101], "shear_modulus_bounds_GPa": [43.7, 48.5], "universal_anisotropy_index": 0.58, "bulk_over_shear_modulus": 2.16, "young_moduli_along_x_y_z_GPa": [138, 138, 112], "linear_compressibilities_along_x_y_z_per_TPa": [2.77, 2.77, 4.61], "longitudinal_sound_speed_km_per_s": 5.47, "transverse_sound_speed_km_per_s": 2.93, "mean_sound_speed_km_per_s": 3.27, "debye_temperature_K": 387, "minimum_lattice_thermal_conductivity_W_per_m_K": 0.99}, "structure": {"cell": {"a": 4.154, "c": 22.146}, "sites": [["Ba", "2a", 0, 0, 0], ["Ba", "4e", 0, 0, 0.1755], ["Sc", "4e", 0, 0, 0.4097], ["O", "2b", 0, 0, 0.5], ["O", "8g", 0, 0.5, 0.1014], ["F", "4e", 0, 0, 0.2998]], "relaxed_in": "r²SCAN", "starting_structure": "a calculated one, made by putting other elements into a structure from the Materials Project or the Crystallography Open Database and relaxing it with the learned potential PET-OMat"}, "ground_state": {"method": "r²SCAN", "program": "dft", "energy_above_hull_meV_per_atom": 0, "magnetic_order": "none"}, "run_times": {"this_property": ["r²SCAN relaxation in a fixed cell for the elastic constants, 2 runs (12 atoms, 100 k-points, 5 steps): 12 to 13 s each on 16 vCPUs (AMD EPYC).", "r²SCAN relaxation in a fixed cell for the elastic constants, 3 runs (12 atoms, 100 k-points): from 10 s (1 step) to 28 s (6 steps) on 4 vCPUs (AMD EPYC), summing to 65 s.", "Together these used 11 vCPU-minutes."]}}